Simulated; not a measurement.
{"formula": "Am2O2(CO3)", "space_group": "Cmcm", "property": "Bader charges", "method": {"name": "r²SCAN, with Bader's analysis of the density", "program": "our DFT code", "known_error": "In our tests on over 100 crystals, our DFT code's and VASP's mean charges of an element differed by 0.01 e in the median, and by about 0.3 e at most, in perchlorates, where our DFT code's match a calculation with all the electrons."}, "notes": ["Sites are numbered by element in the order of the structure's list, and are given only where an element's atoms differ by 0.05 e or more.", "A Bader charge is not an oxidation state: in a salt it's usually smaller, and in an alloy it also counts how the atoms share the space.", "Our own script averages the atoms' charges, and gives any maximum of the density on a bond between two like atoms of a non-metal or metalloid to those atoms.", "The values leave out spin–orbit coupling.", "The remaining notes are on the crystal's structure and ground state.", "Nearly all the compounds of Am from which the hull is built are copies of like elements' compounds, so a missing competing phase is likelier than usual.", "A partly filled 5f shell has several states in r²SCAN, and a calculation can end in one that is up to 0.1 eV per atom above the lowest, with another gap and another ranking of the magnetic orders. In our tests against measurement, r²SCAN bound trivalent americium too weakly, by about 0.8 eV for each Am atom, and tetravalent by 0.4. So it can make americium divalent where it really isn't.", "The ground state's moments on americium are the spins alone, without the orbital moments that spin–orbit coupling brings. In trivalent americium, the usual kind, the orbital moment cancels the spin, so americium may really have no moment.", "r²SCAN puts the filled 5f levels of americium too high and the empty ones too low, so the real gap may be much wider than r²SCAN's, as it was by 1.5 to 2 eV in our tests of three dioxides.", "The ground state's two gaps alone don't show whether spin–orbit coupling has inverted the bands.", "With spin–orbit coupling a gap in r²SCAN is usually too narrow, unless the bands are inverted, so it needn't be nearer the real one than the gap without.", "r²SCAN can choose the wrong magnetic order, or give one to a crystal that really has none."], "caution": "The crystal's structure or ground state is in some doubt; see the notes after the results.", "structure": {"cell": {"a": 3.939, "b": 6.999, "c": 15.503}, "sites": [["Am", "8f", 0, 0.1679, 0.0939], ["C", "4c", 0, 0.4218, 0.25], ["O", "4c", 0, 0.2389, 0.25], ["O", "8f", 0, 0.1645, 0.5554], ["O", "8f", 0, 0.4923, 0.6766]], "relaxed_in": "r²SCAN", "starting_structure": "a guess, made by putting other elements into another crystal's structure, with its cell estimated from like compounds, by learned potentials and a fit to DFT's volumes"}, "values": {"mean_charges_e": {"Am": 2.11, "C": 2.36, "O": -1.32}, "charges_of_unlike_sites_e": {"O1": -1.28, "O2": -1.33, "O3": -1.32}, "mean_basin_volumes_Å3": {"Am": 17.7, "C": 3.5, "O": 13.6}}, "ground_state": {"method": "r²SCAN", "program": "our DFT code", "energy_above_hull_meV_per_atom": 0, "magnetic_order": "ferromagnetic", "kind_of_order_is_decided_in_this_method": false}, "notes_on_the_results": {"notes": ["The remaining notes are on the crystal's structure and ground state.", "The magnetic order is undecided, since the lowest states are too close to rank with confidence.", "The gap depends on the order: in r²SCAN and on the same k-points, another state, with opposed spins and no net moment, has a gap that is 0.30 eV wider."]}, "run_times": {"this_property": ["Our DFT code, r²SCAN single point with Bader charges (16 atoms, 192 k-points, spin-polarised): 33 s on 16 vCPUs (Intel Xeon)."]}}